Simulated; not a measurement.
{"formula": "Ca5GeSi2", "space_group": "I4/mcm", "property": "optical response and colour of a metal", "method": {"name": "r²SCAN", "program": "dft", "known_error": "In our tests on 21 metals, its reflectance near 633 nm missed the measured one by 4 percentage points in the median, but by 19 to 28 in copper, TiN and AuAl₂, and in an earlier test by 38 in VN."}, "notes": ["The spectrum is that of independent particles, without local fields or spin–orbit coupling. The free electrons' damping isn't calculated, but taken as 0.1 eV. The transitions between bands are smeared by 0.1 eV, and their lifetimes, which would smooth peaks and dips, are left out.", "A reflectance is a flat surface's at normal incidence, and the colour is that of its mirror reflection in daylight. They and ε are means over polarisations. The film is free-standing and has that mean ε, and the sunlight is AM1.5G. The sphere is far smaller than the wavelength, and a value for a range is a mean over photon energy."], "caution": "Some of these results are doubtful; see the notes after them.", "values": {"unscreened_plasma_energy_of_free_electrons_eV": null, "polarisation_of_plasmon_and_onset": "none, as they are those of the mean ε", "lowest_plasmon_eV": null, "interband_onset_eV": null, "reflectance_percent": {"450 nm": 49, "550 nm": 49, "633 nm": 42, "650 nm": 41}, "permittivity_at_633_nm": {"ε1": 15, "ε2": 12}, "interband_ε2": {"0.5 eV": 3.9, "0.75 eV": 3.5, "1 eV": 6.9, "1.25 eV": 7.5, "1.5 eV": 9.9, "2 eV": 13, "3 eV": 13, "5 eV": 5.3}, "colour_CIELAB": {"L*": 75, "a*": -7, "b*": -2, "C*": 7}, "sunlight_absorbed_by_an_opaque_piece_percent": 57, "daylight_through_a_10_nm_film_percent": 22, "width_of_hyperbolic_range_eV": 0.0, "absorption_of_a_small_sphere_in_water_um2_per_um3": {"400 to 700 nm": 13, "700 to 1350 nm": 2.9}, "mean_interband_ε2_from_800_to_2500_nm": 6.3}, "structure": {"cell": {"a": 7.65, "c": 14.799}, "sites": [["Ca", "4c", 0, 0, 0], ["Ca", "16l", 0.1808, 0.6808, 0.1387], ["Ge", "4a", 0, 0, 0.25], ["Si", "8h", 0.3877, 0.8877, 0]], "relaxed_in": "r²SCAN", "starting_structure": "a calculated one from the Alexandria database"}, "ground_state": {"method": "r²SCAN", "program": "dft", "energy_above_hull_meV_per_atom": 0, "magnetic_order": "none"}, "notes_on_the_results": {"notes": ["In this method it is a semimetal, whose few free carriers depend on how the Fermi level is smeared. Their plasma energy comes out about 0.9 eV (0.9 across c and 0.8 along c), which is too rough to count as a value, and the plasmon gets none either.", "Up to 8 eV, the mean ε₂ of the transitions between bands has a local peak of 25 at 2.4 eV. It is already over 1 at 0.3 eV, the lowest energy that is looked at, so no onset is given.", "At 633 nm, depending on the polarisation, it reflects 41% across c and 43% along c, a contrast of 3 points by the unrounded values.", "The absorption of a small sphere of it in water has no strong, clear peak between 0.5 and 5 eV, but rises to 76 μm² per μm³ by 5 eV. The sphere's plasmon needs ε₁ near −3.5 and a small ε₂.", "From 2.74 eV to 2.90 eV, ε₁ is negative for one polarisation and positive for another. But to count as hyperbolic it has to be larger in size than ε₂ in both, and no such range is 0.05 eV wide. Within that stretch it comes nearest at 2.84 eV, where ε is −1.4 + 14i across c and 0.41 + 15i along c."]}, "run_times": {"this_property": ["r²SCAN single point with independent-particle optics (16 atoms, 147 k-points, 168 empty bands, k·p interpolation between the k-points): 50 min on 4 vCPUs (Intel Xeon 6975P-C)."]}}